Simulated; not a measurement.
{"formula": "LuFe6Ge6", "space_group": "P6/mmm", "property": "orbital make-up of the electronic states", "method": {"name": "r²SCAN, with Löwdin's projections of the states", "program": "our DFT code", "known_error": "In our tests on 61 crystals, our DFT code and VASP agreed within 0.05 eV on a centre and 1 point on a share nine times in ten, but another choice of orbitals often changes a share by 10 to 60% of itself, and typically moves a centre by 0.1 eV, or by 0.3 for an early metal's d and 0.7 for a metal's p."}, "notes": ["Our DFT code projects the states on free atoms' orbitals, made orthogonal by Löwdin's method, and our own script averages over energy, so counts and shares are approximate.", "A shell's centre is the mean energy of the middle 80% of its filled states, over all its element's atoms, and its marks are the means around their 10% and 90% points. Its count includes its share of the bonds, so a formally empty shell has one too.", "Energies are from the Fermi level, and states are counted down to −12 eV, or −17 for Lu 5d, Ge 4s and Ge 4p. A shell may have gaps between its marks, so its centre is a mean and needn't be a level. Weight in a distant band can pull a mark far out, and the centre too.", "Densities of states are of both spins, and are converged to about 5%, except beside narrow peaks and in dips. Those at the Fermi level are averaged over about 0.1 eV, so beside a steep edge they take in its tail.", "The rest of the states lies in shells that aren't named, such as most elements' outer s, or in no orbital, as between the atoms. Most metals' empty p shells aren't projected on, so their neighbours' counts and shares take in part of that weight.", "The d shell of Lu is wide enough to take in part of the neighbours' states, so its weight in the filled states and at the Fermi level can be too high.", "r²SCAN puts Lu's filled 4f levels too high, so their centre is too shallow.", "These states are calculated without spin–orbit coupling, which would split Lu 4f.", "The remaining notes are on the crystal's structure and ground state.", "r²SCAN can give a metal moments that are too large, or that the real one lacks, and can choose the wrong order."], "structure": {"cell": {"a": 5.096, "c": 8.133}, "sites": [["Lu", "1a", 0, 0, 0], ["Fe", "6i", 0.5, 0, 0.2497], ["Ge", "2c", "1/3", "2/3", 0], ["Ge", "2d", "1/3", "2/3", 0.5], ["Ge", "2e", 0, 0, 0.3444]], "relaxed_in": "r²SCAN", "starting_structure": "a calculated one from the Materials Project"}, "values": {"filled_shells": {"Lu 5d": {"electrons_per_atom": 2.6, "centre_eV": -3.71, "lower_mark_eV": -9.8, "upper_mark_eV": -0.7}, "Lu 4f": {"electrons_per_atom": 14.0, "centre_eV": -4.97, "lower_mark_eV": -5.1, "upper_mark_eV": -4.9}, "Fe 3d": {"electrons_per_atom": 6.8, "centre_eV": -2.96, "lower_mark_eV": -5.1, "upper_mark_eV": -1.1}, "Ge 4s": {"electrons_per_atom": 1.4, "centre_eV": -9.41, "lower_mark_eV": -12.1, "upper_mark_eV": -4.3}, "Ge 4p": {"electrons_per_atom": 3.0, "centre_eV": -4.16, "lower_mark_eV": -8.3, "upper_mark_eV": -1.4}}, "states_at_the_fermi_level_per_eV_per_atom": 0.39, "mean_states_per_eV_per_atom_in_ranges_from_the_fermi_level": {"−1.5 to 0 eV": 0.5, "−0.3 to 0 eV": 0.3, "0 to 0.3 eV": 0.43, "0 to 1.5 eV": 0.75}, "shares_at_the_fermi_level_percent": {"Fe 3d": 61, "Ge 4p": 18, "Lu 5d": 11, "Ge 4s": 4, "the rest": 5}, "states_at_the_fermi_level_per_eV_per_atom_of_its_element": {"Lu 5d": 0.57, "Lu 4f": 0.003, "Fe 3d": 0.51, "Ge 4s": 0.033, "Ge 4p": 0.15}}, "ground_state": {"method": "r²SCAN", "program": "our DFT code", "energy_above_hull_meV_per_atom": 0, "magnetic_order": "antiferromagnetic"}, "notes_on_the_results": {"notes": ["Within 1.5 eV of the Fermi level the density of states, per eV and atom and averaged over about 0.1 eV, is highest (1.34) at +1.10 eV. Within 1.5 eV of the Fermi level it is lowest (0.27) at −0.15 eV."]}, "run_times": {"this_property": ["Our DFT code, r²SCAN single point with density of states (13 atoms, 320 k-points, 1,800-point k-mesh for the density of states, spin-polarised): 1.8 min on 16 vCPUs (AMD EPYC)."]}}